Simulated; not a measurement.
{"formula": "MnIn3Br5", "space_group": "I4/mcm", "property": "effective masses", "method": {"name": "r²SCAN+U+rVV10 without spin–orbit coupling or phonons, as the bare bands' conductivity masses, averaged over each edge's carriers at 300 K", "program": "The DFT code and BoltzTraP2 26.3.1", "known_error": "We have no test on magnets, whose masses depend strongly on the functional and the U."}, "notes": ["A carrier's mass is the harmonic mean over directions.", "The distance to the next band is the least at one k-point, among the states within 0.1 eV of the edge.", "Spin–orbit coupling on its heavy atoms can change the masses markedly.", "Spin–orbit coupling splits a degenerate valence top, and can make the holes' density-of-states mass lighter.", "The moments are held in their order, which a real crystal may have lost at 300 K. Another order, even of nearly the same energy, can halve or double a heavy mass.", "These masses can depend strongly on the U, and with the same U two codes differed by a quarter in one of our tests. Real carriers in such a crystal may hop as small polarons, which are left out.", "Coordinates of k are in the reciprocal axes of the conventional cell.", "The remaining notes are on the crystal's structure and ground state.", "In our tests on five chlorides and bromides, the gap in r²SCAN with a U was up to 1.5 eV too narrow.", "r²SCAN+U+rVV10 can choose the wrong magnetic order, or give one to a crystal that really has none."], "structure": {"cell": {"a": 8.257, "c": 16.106}, "sites": [["Mn", "4b", 0, 0.5, 0.25], ["In", "4a", 0, 0, 0.25], ["In", "8h", 0.1458, 0.6458, 0], ["Br", "4c", 0, 0, 0], ["Br", "16l", 0.1672, 0.6672, 0.3483]], "relaxed_in": "r²SCAN+U+rVV10 (U = 1.7 eV on Mn)", "starting_structure": "a calculated one from the Alexandria database"}, "values": {"electron_mass_mₑ": 0.79, "electron_masses_by_direction_mₑ": {"in the ab plane": 0.57, "along c": 3.1}, "electron_density_of_states_mass_mₑ": 1.2, "effective_density_of_conduction_states_at_300_K_per_cm3": 3.4e+19, "conduction_bottom_at": "zone-boundary point k = (0, 0, 1)", "distance_to_the_next_conduction_band_of_its_spin_eV": 0.58, "hole_mass_mₑ": 0.62, "hole_masses_by_direction_mₑ": {"in the ab plane": 0.43, "along c": 6.8}, "hole_density_of_states_mass_mₑ": 1.6, "effective_density_of_valence_states_at_300_K_per_cm3": 4.9e+19, "valence_top_at": "zone-boundary point k = (0, 0, 1)", "distance_to_the_next_valence_band_of_its_spin_eV": 0.0}, "ground_state": {"method": "r²SCAN+U+rVV10", "program": "dft", "energy_above_hull_meV_per_atom": 41, "magnetic_order": "antiferromagnetic"}, "notes_on_the_results": {"notes": ["Two bands of one spin meet at the valence top, to within 5 meV."]}, "run_times": {"this_property": ["r²SCAN+U+rVV10 single point with band energies, 7 runs (18 atoms, 75 k-points, spin-polarised): from 7 s (bands at 1 k-point) to 2.9 min (bands at 320 k-points) on 16 vCPUs, summing to 8.6 min.", "BoltzTraP2, band interpolation and Boltzmann transport (18 atoms, 6 bands, 260 irreducible k-points): 9 s on 4 vCPUs (AMD EPYC).", "Together these used 2.3 vCPU-hours."]}}